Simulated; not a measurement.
{"formula": "Th2AlSi2", "space_group": "Immm", "property": "orbital make-up of the electronic states", "method": {"name": "r²SCAN, with Löwdin's projections of the states", "program": "our DFT code", "known_error": "In our tests on 61 crystals, our DFT code and VASP agreed within 0.05 eV on a centre and 1 point on a share nine times in ten, but another choice of orbitals often changes a share by 10 to 60% of itself, and typically moves a centre by 0.1 eV, or by 0.3 for an early metal's d and 0.7 for a metal's p."}, "notes": ["Our DFT code projects the states on free atoms' orbitals, made orthogonal by Löwdin's method, and our own script averages over energy, so counts and shares are approximate.", "A shell's centre is the mean energy of the middle 80% of its filled states, over all its element's atoms, and its marks are the means around their 10% and 90% points. Its count includes its share of the bonds, so a formally empty shell has one too.", "Energies are from the Fermi level, and states are counted down to −12 eV, or −17 for Th 6d, Al 3p and Si 3p. A shell may have gaps between its marks, so its centre is a mean and needn't be a level. Weight in a distant band can pull a mark far out, and the centre too.", "Densities of states are of both spins, and are converged to about 5%, except beside narrow peaks and in dips. Those at the Fermi level are averaged over about 0.1 eV, so beside a steep edge they take in its tail.", "The rest of the states lies in shells that aren't named, such as most elements' outer s, or in no orbital, as between the atoms. Most metals' empty p shells aren't projected on, so their neighbours' counts and shares take in part of that weight.", "The d shell of Th is wide enough to take in part of the neighbours' states, so its weight in the filled states and at the Fermi level can be too high.", "The f shell of Th is empty in the free atom, so its count is mixed in from other states, and its weight in the filled states and at the Fermi level depends much on the projection.", "These states are calculated without spin–orbit coupling, which would split Th 5f and Th 6d."], "values": {"filled_shells": {"Th 6d": {"electrons_per_atom": 2.9, "centre_eV": -2.48, "lower_mark_eV": -7.0, "upper_mark_eV": -0.7}, "Th 5f": {"electrons_per_atom": 0.5, "centre_eV": -1.7, "lower_mark_eV": -5.0, "upper_mark_eV": -0.2}, "Al 3p": {"electrons_per_atom": 2.0, "centre_eV": -3.3, "lower_mark_eV": -8.3, "upper_mark_eV": -1.0}, "Si 3p": {"electrons_per_atom": 2.7, "centre_eV": -3.15, "lower_mark_eV": -6.5, "upper_mark_eV": -1.2}}, "states_at_the_fermi_level_per_eV_per_atom": 0.5, "mean_states_per_eV_per_atom_in_ranges_from_the_fermi_level": {"−1.5 to 0 eV": 0.56, "−0.3 to 0 eV": 0.44, "0 to 0.3 eV": 0.59, "0 to 1.5 eV": 0.89}, "shares_at_the_fermi_level_percent": {"Th 6d": 43, "Th 5f": 25, "Si 3p": 14, "Al 3p": 7, "the rest": 11}, "states_at_the_fermi_level_per_eV_per_atom_of_its_element": {"Th 6d": 0.55, "Th 5f": 0.32, "Al 3p": 0.17, "Si 3p": 0.17}}, "structure": {"cell": {"a": 4.133, "b": 5.926, "c": 9.124}, "sites": [["Th", "4i", 0, 0, 0.2841], ["Al", "2b", 0, 0.5, 0.5], ["Si", "4g", 0, 0.2912, 0]], "relaxed_in": "r²SCAN", "starting_structure": "a calculated one from the Alexandria database"}, "ground_state": {"method": "r²SCAN", "program": "our DFT code", "energy_above_hull_meV_per_atom": 0, "magnetic_order": "none"}, "notes_on_the_results": {"notes": ["Within 1.5 eV of the Fermi level the density of states, per eV and atom and averaged over about 0.1 eV, is highest (1.28) at the upper end of that range. Within 1.5 eV of the Fermi level it is lowest (0.29) at −0.55 eV."]}, "run_times": {"this_property": ["Our DFT code, r²SCAN single point with density of states (5 atoms, 11×11×11 k-mesh, 19×19×19 k-mesh for the density of states): 27 s on 16 vCPUs (Intel Xeon)."]}}